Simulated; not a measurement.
{"formula": "Ag2SiF6", "space_group": "C2/m", "property": "spin–orbit splittings at the band edges", "method": {"name": "r²SCAN with spin–orbit coupling", "program": "dft", "known_error": "In our tests on 11 semiconductors with no atom heavier than tellurium, r²SCAN's split-off energies were typically 5% under the measured ones (in Carrier and Wei, arXiv:cond-mat/0403409), while its gaps are usually too narrow, and its spin splittings have had only one test against measurement (Sakano et al., arXiv:1205.3005)."}, "notes": ["The bands, and so the gap, were made self-consistent with spin–orbit coupling, with no atom moved.", "The crystal has an inversion, which with time reversal keeps every level twofold, so no band's spins are split.", "Coordinates of k are in the reciprocal axes of the conventional cell.", "The remaining notes are on the crystal's structure and ground state.", "r²SCAN puts Cu's and Ag's filled d levels too high, so such a compound's gap is typically 1 to 2 eV too narrow, and can close."], "structure": {"cell": {"a": 9.436, "b": 5.349, "c": 5.893, "beta": 128.36}, "sites": [["Ag", "4i", 0.2221, 0, 0.7163], ["Si", "2a", 0, 0, 0], ["F", "4i", 0.219, 0, 0.3041], ["F", "8j", 0.048, 0.2238, 0.853]], "relaxed_in": "r²SCAN", "starting_structure": "a calculated one from the Open Quantum Materials Database"}, "values": {"r²SCAN_gap_without_the_coupling_eV": 3.0, "r²SCAN_gap_with_the_coupling_eV": 2.87, "valence_top_at": "zone-boundary point k = (1, 0, 0)", "conduction_bottom_at": "Γ", "valence_spin_splitting_meV": 0, "valence_spin_splitting_coefficient_α_eV_Å": 0, "conduction_spin_splitting_meV": 0, "conduction_spin_splitting_coefficient_α_eV_Å": 0}, "ground_state": {"method": "r²SCAN", "program": "dft", "energy_above_hull_meV_per_atom": 0, "magnetic_order": "none"}, "notes_on_the_results": {"notes": ["Without the coupling, neither edge is a threefold level that lies clear of the other bands, so no split-off energy is given.", "The remaining notes are on the crystal's structure and ground state.", "The crystal's relaxation began in space group P2_1/c with 18 atoms in the primitive cell, and ended within 0.03 Å of the higher symmetry of space group C2/m."]}, "run_times": {"this_property": ["r²SCAN+SOC single point with band energies (9 atoms, 75 k-points, with a search for the band edges over many further k-points): 10 s on 16 vCPUs (AMD EPYC)."]}}